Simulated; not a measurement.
{"formula": "Nb2RuAu", "space_group": "P4/mmm", "property": "orbital make-up of the electronic states", "method": {"name": "r²SCAN, with Löwdin's projections of the states", "program": "our DFT code", "known_error": "In our tests on 61 crystals, our DFT code and VASP agreed within 0.05 eV on a centre and 1 point on a share nine times in ten, but another choice of orbitals often changes a share by 10 to 60% of itself, and typically moves a centre by 0.1 eV, or by 0.3 for an early metal's d and 0.7 for a metal's p."}, "notes": ["Our DFT code projects the states on free atoms' orbitals, made orthogonal by Löwdin's method, and our own script averages over energy, so counts and shares are approximate.", "A shell's centre is the mean energy of the middle 80% of its filled states, over all its element's atoms, and its marks are the means around their 10% and 90% points. Its count includes its share of the bonds, so a formally empty shell has one too.", "Energies are from the Fermi level, and states are counted down to −12 eV, or −17 for Nb 4d. A shell may have gaps between its marks, so its centre is a mean and needn't be a level. Weight in a distant band can pull a mark far out, and the centre too.", "Densities of states are of both spins, and are converged to about 5%, except beside narrow peaks and in dips. Those at the Fermi level are averaged over about 0.1 eV, so beside a steep edge they take in its tail.", "The rest of the states lies in shells that aren't named, such as most elements' outer s, or in no orbital, as between the atoms. Most metals' empty p shells aren't projected on, so their neighbours' counts and shares take in part of that weight.", "These states are calculated without spin–orbit coupling, which would split Au 5d."], "values": {"filled_shells": {"Nb 4d": {"electrons_per_atom": 4.2, "centre_eV": -2.4, "lower_mark_eV": -5.4, "upper_mark_eV": -0.4}, "Ru 4d": {"electrons_per_atom": 7.2, "centre_eV": -2.84, "lower_mark_eV": -4.4, "upper_mark_eV": -0.9}, "Au 5d": {"electrons_per_atom": 9.6, "centre_eV": -5.31, "lower_mark_eV": -6.5, "upper_mark_eV": -3.3}}, "states_at_the_fermi_level_per_eV_per_atom": 0.91, "mean_states_per_eV_per_atom_in_ranges_from_the_fermi_level": {"−1.5 to 0 eV": 0.88, "−0.3 to 0 eV": 0.85, "0 to 0.3 eV": 1.08, "0 to 1.5 eV": 0.73}, "shares_at_the_fermi_level_percent": {"Nb 4d": 64, "Ru 4d": 18, "Au 5d": 4, "the rest": 14}, "states_at_the_fermi_level_per_eV_per_atom_of_its_element": {"Nb 4d": 1.16, "Ru 4d": 0.64, "Au 5d": 0.15}}, "structure": {"cell": {"a": 2.913, "c": 7.842}, "sites": [["Nb", "2g", 0, 0, 0.2271], ["Ru", "1c", 0.5, 0.5, 0], ["Au", "1d", 0.5, 0.5, 0.5]], "relaxed_in": "r²SCAN", "starting_structure": "a calculated one from the Alexandria database"}, "ground_state": {"method": "r²SCAN", "program": "our DFT code", "energy_above_hull_meV_per_atom": 69, "magnetic_order": "none"}, "notes_on_the_results": {"notes": ["Within 1.5 eV of the Fermi level the density of states, per eV and atom and averaged over about 0.1 eV, is highest (1.11) at +0.15 eV. Within 1.5 eV of the Fermi level it is lowest (0.55) at +0.95 eV."]}, "run_times": {"this_property": ["Our DFT code, r²SCAN single point with density of states (4 atoms, 720 k-points, 4,356-point k-mesh for the density of states): 23 s on 4 vCPUs (Intel Xeon)."]}}